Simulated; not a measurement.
{"step": "Ir(MeCp)(chd)* + O* → Ir(chd)* + cyclo[C(CH3)CH(O)CHCHCH]*", "abbreviations": {"MeCp": "methylcyclopentadienyl, C6H7", "chd": "1,3-cyclohexadiene, C6H8"}, "face": "Ir(100)", "about": "Part of a network of reactions for the thermal atomic layer deposition of Ir on itself. The slab was cut from the crystal at rev-vdW-DF2's lattice (a = 3.859 Å), and is 7.7 Å thick, with its lowest 60% of atoms held. In rev-vdW-DF2 its surface energy is 22% above that of the lowest face that was tried, (111). In rev-vdW-DF2's tests of this slab with Cl, CO and an adatom, a finer k-mesh than the energies' moved an energy of adsorption by up to 0.009 eV (0.5%), a wider cell (where the site was the same) by 0.02 eV (0.9%), and more held layers by 0.06 eV (3.3%), where the percentages are of those energies' mean size. This face is as it was cut. A real clean Ir(100) takes on a denser, nearly hexagonal top layer, which many adsorbates undo, and which wasn't calculated.", "method": "Plane-wave PAW DFT in our DFT code. rev-vdW-DF2 made the structures and vibrations, from starts that learned potentials proposed, and r²SCAN+rVV10, optB88-vdW and RPBE are single points on those structures. optB88-vdW is close kin to rev-vdW-DF2, so their agreement shows little, and RPBE has no dispersion, so it binds large fragments too weakly. A star marks what is adsorbed. Each fragment is alone in its cell on a clean face, where a film that grows is crowded and rough. Energies are electronic, with no zero-point energy unless they say so. The slab is Ir125, with its lowest 75 atoms held, in a cell of 1.86 nm² by 30 Å, with a dipole correction. Its k-mesh is 2×2 shifted for structures and 3×3 shifted for energies, which are extrapolated from a Gaussian smearing of 0.2 eV. Each energy had a search for lower electronic states. rev-vdW-DF2's also tested for a magnet, and the other methods have spin only where it found one. Wavenumbers are with the slab held still, so by the reduced mass the stretch of a bond to one of its atoms is too low, by up to about half where that atom is much the lighter. Reactants and products are each at their lowest found, and apart, from runs that aren't among those timed here. For a metal complex that any cycle doses, a whole silane, H2, O2, O3 and N2O, that is only among the forms in which it lands from the gas. Atoms count as bonded within 1.22 times the sum of their covalent radii plus 0.1 Å, and hollows of different stacking aren't told apart.", "search": "The learned potential PET-MAD began 64 scans, and refined the lowest. Another learned potential climbed from 32 copies of the lowest tops. A second search began from a low pose of Ir(MeCp)(chd)* that DFT had relaxed. DFT tried 5 of the lowest paths, and a lower one may exist. Moves between sites and conformers are taken to be faster than the step. One calculator jumped between all these structures, which is the likely cause of any warning on its trajectory's energy.", "known_errors": ["Against 15 barriers of small molecules on Ru, Rh, Ir and NiAl, derived from measurements (three are those of functionals that match molecular beams, one of them RPBE), the mean absolute error was 0.41 eV (46% of the mean size) in rev-vdW-DF2, 0.50 (55%) in r²SCAN+rVV10, 0.35 (39%) in optB88-vdW and 0.16 (18%) in RPBE. On average rev-vdW-DF2 put the 7 from the gas 0.56 eV (77%) too low, the 5 splittings on the surface 0.29 eV (31%) too low and the 3 recombinations 0.28 eV (22%) too high. In rev-vdW-DF2, 29 differences between them of over 0.2 eV (0.87 on average) were 58% off, and 86% had the right sign. So rev-vdW-DF2 missed our pass mark (0.2 eV and 25%, with differences under 50% off and 85% right in sign). RPBE met it. Trends between faces are barely tested. No measured case had a halogen, a precursor or a large ligand, or was on Mo or a silicide.", "In all 26 whole reactions that were checked against tabulated enthalpies (of metal halides, carbonyls and RuO₄), all four methods put the way from the gaseous precursor to the film too far uphill, by a mean 1.6 to 1.9 eV a molecule (47% to 57% of the mean size). Their spread doesn't show this error, and how it's shared among the steps is unknown.", "A random 162 steps were searched again on PET-MAD alone, about three times as hard and from another seed. In rev-vdW-DF2 its top was over 0.1 eV lower (about 14% of a typical barrier) in 24, and that much higher in 11. Only 10 of the lower ones were converged saddles that lead to the products, and those were at most 0.5 eV lower.", "As a test of the program alone, VASP made r²SCAN+rVV10 single points on the same structures for 1099 steps of smaller fragments without spin. Its barriers differed from our DFT code's by a mean 0.004 eV (0.6% of their mean size), and by at most 0.03."], "outcome": "On the lowest proposed path DFT couldn't converge this step's saddle, so the barrier is only an estimate, which may be too high or too low. The top is no stationary point: DFT relaxed it with its reacting coordinates held where PET-MAD's path was highest, and with springs on any other bond within the adsorbate that was about to part. Its distances from the slab were held too, as a first relaxation slid away from that point or was otherwise unsound. ", "reaction_energy_eV": {"rev-vdW-DF2": -0.38, "r²SCAN+rVV10": -0.48, "optB88-vdW": -0.41, "RPBE": -0.62, "range": "0.24 eV, 51% of their mean size (0.10 eV without RPBE)", "signs": "agree"}, "in_rev-vdW-DF2": {"apart": {"Ir(MeCp)(chd)*": "Ir to 4 Ir; C to 1 Ir (×4)", "O*": "O to 2 Ir", "Ir(chd)*": "Ir to 4 Ir", "cyclo[C(CH3)CH(O)CHCHCH]*": "C to 1 Ir (×4); O to 2 Ir"}, "at_the_top": {"bonds_to_the_slab_Å": {"Ir1–Ir(s)": [2.56, 2.6, 2.6, 2.65], "C6–Ir(s)": [2.13], "C7–Ir(s)": [2.15], "C9–Ir(s)": [2.13], "C11–Ir(s)": [2.27, 2.35], "C13–Ir(s)": [2.39], "O29–Ir(s)": [2.04, 2.09]}, "own_bonds_Å": {"C2–C6": 1.5, "C6–C7": 1.45, "C7–C9": 1.48, "C9–C11": 1.52, "C6–C13": 1.48, "C11–C13": 1.58, "Ir1–C15": 2.15, "Ir1–C17": 2.16, "C15–C17": 1.44, "Ir1–C19": 2.18, "C17–C19": 1.44, "C19–C21": 1.51, "C21–C24": 1.54, "Ir1–C27": 2.2, "C15–C27": 1.44, "C24–C27": 1.51, "C13–O29": 1.7}, "bader_charge_e": -0.51, "bader_charges_e": {"Ir1": 0.22, "C2": 0.03, "C6": -0.05, "C7": -0.1, "C9": -0.09, "C11": -0.2, "C13": 0.2, "C15": -0.09, "C17": -0.09, "C19": -0.08, "C21": 0.06, "C24": 0.06, "C27": -0.08, "O29": -0.79}, "work_function_eV": {"clean": 5.81, "with_it": 4.61}, "d_band_centre_of_the_bonded_atoms_when_clean_eV": -2.03, "largest_move_of_a_slab_atom_Å": 0.21, "wavenumbers_cm-1": "412i 23 54 65 83 93 99 119 123 127 148 194 220 235 273 317 340 357 378 415 422 444 451 508 531 533 587 600 611 699 774 788 810 822 837 841 862 864 871 882 910 913 943 971 987 989 997 1002 1013 1049 1098 1109 1127 1158 1163 1189 1201 1219 1228 1237 1265 1300 1318 1355 1358 1380 1391 1401 1415 1424 1429 1437 2897 2898 2913 2915 2950 2963 2979 2993 3015 3017 3044 3058 3073 3084 3095"}}, "notes": ["Whatever has over nine atoms other than H is in a wider cell than the rest. Each energy is taken against its own cell's clean slab.", "Another path has a saddle in rev-vdW-DF2, at +0.51 eV from this top."], "doubts": ["Some of these results are doubtful; see the notes after them."], "notes_on_the_results": {"doubts": ["Ir(MeCp)(chd)* has a ring that lies on the slab, and holds its Ir by only one carbon, so it's well on the way to splitting."]}, "run_times": ["a search for a fragment's poses with the learned potential PET-MAD (153 atoms): 2,075 s on 16 vCPUs (Intel Xeon).", "a search for a step's saddles with the learned potential PET-MAD, 2 runs (154 atoms): 7,987 to 8,721 s each on 16 vCPUs (AMD EPYC, Intel Xeon).", "rev-vdW-DF2 search for a saddle and its ends in our DFT code, with the learned potential PET-MAD choosing the steps, 2 runs (154 atoms): 24,995 to 37,430 s each on 16 vCPUs (Intel Xeon).", "rev-vdW-DF2 relaxation of a slab in our DFT code (125 atoms): 186 s on 16 vCPUs (Intel Xeon).", "a run of our DFT code that needed more memory, 2 runs (125 to 154 atoms): 231 to 503 s each on 16 vCPUs (AMD EPYC, Intel Xeon).", "rev-vdW-DF2 single point on a slab in our DFT code, with a search for lower electronic states, 2 runs (125 to 154 atoms): 548 to 959 s each on 32 vCPUs (AMD EPYC).", "r²SCAN+rVV10 single point on a slab in our DFT code, with a search for lower electronic states, 2 runs (125 to 154 atoms): 1,051 to 1,218 s each on 16 vCPUs (Intel Xeon).", "optB88-vdW single point on a slab in our DFT code, with a search for lower electronic states, 2 runs (125 to 154 atoms): 213 to 289 s each on 16 vCPUs (AMD EPYC, Intel Xeon).", "RPBE single point on a slab in our DFT code, with a search for lower electronic states, 2 runs (125 to 154 atoms): 152 to 344 s each on 16 vCPUs (AMD EPYC, Intel Xeon).", "rev-vdW-DF2 single point on a slab in our DFT code, with a search for lower electronic states (125 atoms): 294 s on 16 vCPUs (Intel Xeon).", "searches for saddles and their ends with a learned potential, and not DFT (154 atoms): 37 s on one shared H100.", "rev-vdW-DF2 relaxation of a held top in our DFT code, with the learned potential PET-MAD choosing the steps (154 atoms): 298 s on 16 vCPUs (Intel Xeon).", "rev-vdW-DF2 force constants of an adsorbate by finite differences in our DFT code, 5 runs (154 atoms): 2,384 to 6,026 s each on 16 vCPUs (Intel Xeon)."]}